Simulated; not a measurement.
{"formula": "Mg14TiVO16", "space_group": "P4/mmm", "property": "band gap and magnetic moments under pressure", "method": {"name": "r²SCAN+U (U = 1.4 eV on Ti and 1 eV on V), from cells of slightly less and more volume with the shape and atoms relaxed, at 0 K", "program": "dft", "known_error": "In our tests of r²SCAN on nine mostly stiff crystals without moments, the gap's dE/d ln V was on average 1.0 eV from the measured one and its dE/dP 7 meV per GPa, though a soft crystal's error per GPa can be many times that, and those tests say nothing of a magnet's slopes."}, "notes": ["The remaining notes are on the crystal's structure and ground state.", "In our tests on oxides, the gap in r²SCAN with a U missed measured ones by 0.5 eV on average, and was about as often too wide as too narrow.", "r²SCAN+U can choose the wrong magnetic order, or give one to a crystal that really has none."], "caution": "Some of these results are doubtful; see the notes after them.", "structure": {"cell": {"a": 8.469, "c": 4.233}, "sites": [["Mg", "2e", 0, 0.5, 0.5], ["Mg", "4k", 0.2506, 0.2506, 0.5], ["Mg", "4l", 0.253, 0, 0], ["Mg", "4n", 0.2494, 0.5, 0], ["Ti", "1b", 0, 0, 0.5], ["V", "1d", 0.5, 0.5, 0.5], ["O", "1a", 0, 0, 0], ["O", "1c", 0.5, 0.5, 0], ["O", "2f", 0, 0.5, 0], ["O", "4j", 0.25, 0.25, 0], ["O", "4m", 0.2575, 0, 0.5], ["O", "4o", 0.2463, 0.5, 0.5]], "relaxed_in": "r²SCAN+U (U = 1.4 eV on Ti and 1 eV on V)", "starting_structure": "a calculated one from the Materials Project"}, "values": {"gap_slope_with_pressure_meV_per_GPa": 37.6, "gap_slope_with_log_volume_eV": -6.29, "least_direct_gap_slope_with_log_volume_eV": null, "log_moment_slope_with_log_volume": 0.1, "hydrostatic_bulk_modulus_GPa": 167}, "ground_state": {"method": "r²SCAN+U", "program": "dft", "energy_above_hull_meV_per_atom": 49, "band_gap_eV": 1.45, "magnetic_order": "antiferromagnetic"}, "notes_on_the_results": {"notes": ["With 2% less and more volume (steps of 0.02 in ln V), and the shape and atoms relaxed, in the same magnetic order, the pressure changes by +3.49 and −3.21 GPa, which is a bulk modulus of 167 GPa. Each 1% of volume changes a by 0.33% and c by 0.33%.", "The r²SCAN+U gap changes by +128 meV when squeezed and by −123 meV when stretched, so dE/d ln V is −6.29 eV and dE/dP is 37.6 meV per GPa.", "The least direct gap is given no slope, since the cell folds the bands of a smaller one.", "The integral of the spin density's size, which is 0.16 μB per atom, changes by −0.20% when squeezed and by +0.19% when stretched, so d ln m/d ln V is 0.10.", "Its elastic constants didn't settle whether the structure is mechanically stable, and these results are for it with its symmetry kept.", "The remaining notes are on the crystal's structure and ground state.", "The lowest calculated mixture of competing phases rests on the fitted energy of V, with which that metal's compounds are usually off by 0.1 eV for each of its atoms, and seldom by over 0.3. Alloys and other metal-rich compounds of V are left out in r²SCAN+U, and one of them might lower the mixture."]}, "run_times": {"this_property": ["r²SCAN+U relaxation in a fixed cell, 7 runs (64 atoms, 80 k-points, spin-polarised): from 71 s (2 steps) to 5.7 min (3 steps) on 16 vCPUs, summing to 20 min.", "r²SCAN+U single point with band energies, 3 runs (64 atoms, 80 k-points, spin-polarised): from 66 s (bands at 15 k-points) to 2.1 min (bands at 27 k-points) on 16 vCPUs (Intel Xeon), summing to 4.6 min.", "Together these used 6.7 vCPU-hours."]}}